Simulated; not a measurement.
{"formula": "RbCdVF6", "space_group": "Imma", "property": "relaxed structure and formation energy", "method": {"name": "r²SCAN+U (U = 1 eV on V)", "program": "dft", "known_error": "On oxides and halides with a U in our tests, it missed measured formation enthalpies by 0.03 eV per atom and volumes by 1% on average. Its competing phases and elements may have used any of our builds. Put on one zero, their energies agreed within 0.13 meV per atom in nine of ten, but about one magnetic run in fifty ended in another state."}, "notes": ["A learned potential took the relaxation's first steps, and DFT finished it. No distortion of lower symmetry was looked for, except any that an order of spins or orbitals brings, so the crystal may be unstable against one.", "The hull is built from a list of measured and predicted phases of these elements, in the same method. Most of those were relaxed by a learned potential and then loosely by DFT, which in a few left the potential's cell as it was.", "The energies of the metals with a U, and of O₂, F₂ and Cl₂, each have a shift that is fitted to measured formation enthalpies.", "In our tests on fluorides of Cr and Co, the method favoured the metal's higher valence by about 0.2 eV per metal atom, which bears on the energy above the hull.", "A label such as F1 counts that element's sites, in the structure's order.", "The formation energy is relative to bcc Rb, hcp Cd, V's fitted energy and F₂'s fitted energy.", "Our list of phases has no other structure of this formula, so none was compared.", "Its gap is called direct or indirect in the zone of the magnetic cell, which is twice as large as the crystal's primitive cell and folds its bands.", "In our tests on five chlorides and bromides, the gap in r²SCAN with a U was up to 1.5 eV too narrow. We have tested no fluoride, whose gap may be several eV too narrow.", "r²SCAN+U can choose the wrong magnetic order, or give one to a crystal that really has none."], "caution": "Some of these results are doubtful; see the notes after them.", "structure": {"cell": {"a": 7.39, "b": 7.436, "c": 10.167}, "sites": [["Rb", "4e", 0, 0.25, 0.6516], ["Cd", "4c", 0.25, 0.25, 0.25], ["V", "4a", 0, 0, 0], ["F", "4e", 0, 0.25, 0.3585], ["F", "4e", 0, 0.25, 1.0642], ["F", "16j", 0.1825, -0.0249, 0.1314]], "relaxed_in": "r²SCAN+U (U = 1 eV on V)", "before_relaxation": {"source": "a calculated one from the Alexandria database", "space_group": "Imma", "cell": {"a": 7.64, "b": 7.863, "c": 10.699}, "sites": [["Rb", "4e", 0, 0.25, 0.6303], ["Cd", "4c", 0.25, 0.25, 0.25], ["V", "4a", 0, 0, 0], ["F", "4e", 0, 0.25, 0.3545], ["F", "4e", 0, 0.25, 0.9712], ["F", "16j", 0.1818, 0.0184, 0.1279]]}}, "values": {"formation_energy_eV_per_atom": -2.957, "energy_above_hull_meV_per_atom": 23, "band_gap_eV": 1.89, "gap_is_direct": true, "least_direct_gap_eV": 1.89, "density_g_per_cm3": 4.31, "volume_Å3_per_atom": 15.52, "magnetic_order": "antiferromagnetic", "kind_of_order_is_decided_in_this_method": false, "net_moment_μB_per_formula_unit": 0.0, "dimensions_of_bonding": 3, "is_polar": false, "nearest_neighbours_Å": {"V–F": 1.91, "Cd–F": 2.15, "Rb–F": 2.89}, "neighbours": {"Rb": "9 F (4 at 2.89, 1 at 2.98 and 4 at 3.08 Å)", "Cd": "8 F (2 at 2.15, 4 at 2.43 and 2 at 2.64 Å, the nearest two 180° apart)", "V": "6 F (4 at 1.91 and 2 at 1.97 Å) [VF₆ octahedron, angles 82 to 98°]", "F1": "2 Cd at 2.15 Å (118° apart) and 1 Rb at 2.98 Å", "F2": "2 V at 1.97 Å (141° apart) and 2 Cd at 2.64 Å", "F3": "1 V at 1.91 Å, 1 Cd at 2.43 Å (V–F–Cd 114°) and 2 Rb at 2.89 and 3.08 Å"}, "shortest_distances_of_other_pairs_Å": {"Cd–V": 3.65, "Cd–Cd": 3.69, "V–V": 3.72}, "lowest_mixture_of_other_formulas": [{"formula": "RbVF4", "space_group": "Pbcm", "share_of_atoms": 0.667, "formation_energy_eV_per_atom": -3.214, "structure_is_by_analogy": true}, {"formula": "CdF2", "space_group": "Fm-3m", "share_of_atoms": 0.333, "formation_energy_eV_per_atom": -2.509, "structure_is_from": "the Materials Project"}], "energy_above_that_mixture_meV_per_atom": 23}, "notes_on_the_results": {"notes": ["The lowest orders that were compared lie within 1 meV per magnetic atom of each other, so in this method the crystal would order only below about 10 K, if at all, unless other pairs of spins couple more strongly.", "The crystal's relaxation moved far from the starting structure.", "Through its 8 F, Cd shares edges with 2 Cd and 4 V. Through its 6 F, V shares edges with 4 Cd, and corners with 2 V (V–F–V 141°). That count leaves out Rb.", "The magnetic order is undecided, since the lowest states are too close to rank with confidence.", "Occupations of the d shells' natural orbitals, out of 1 for each spin, with U = 1 eV on V: V, majority 0.99, 0.98, 0.24, 0.17, 0.13 and minority 0.20, 0.16, 0.10, 0.07 × 2.", "The electrons with a U may settle in several states, and this is the lowest that a search found in this cell."]}, "run_times": {"relaxation_and_ground_state": ["The learned potential PET-OMat, first guess at the structure, which DFT may not use (18 atoms): 7 s on 4 vCPUs (AMD EPYC).", "r²SCAN+U single point, 12 runs: from 14 s (18 atoms, 3×3×3 k-mesh, light settings) to 72 s (36 atoms, 16 k-points, spin-polarised, light settings) on 4 vCPUs (Intel Xeon), summing to 8.1 min.", "r²SCAN+U single point, 13 runs (spin-polarised): from 17 s (18 atoms, 4×4×4 k-mesh, light settings) to 61 s (36 atoms, 64 k-points) on 16 vCPUs (Intel Xeon), summing to 6.0 min.", "r²SCAN+U search for the lowest filling of the orbitals, 2 runs (spin-polarised, light settings): 48 s (36 atoms, 4 k-points) and 6.9 min (18 atoms, 2×2×2 k-mesh) on 4 vCPUs (Intel Xeon).", "r²SCAN+U relaxation, 2 runs (18 atoms, spin-polarised): 22 s (3×3×3 k-mesh, 8 steps) and 90 s (5×5×5 k-mesh, 13 steps) on 16 vCPUs (Intel Xeon).", "r²SCAN+U single point with band energies, 2 runs (36 atoms, 64 k-points, spin-polarised): 51 s (bands at 15 k-points) and 72 s (bands at 42 k-points) on 16 vCPUs (Intel Xeon).", "Together these used 3.7 vCPU-hours."]}}